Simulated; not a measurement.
{"property": "XPS core-level shifts at a defect", "host": "Hf₀.₅Zr₀.₅O₂ in hafnia's polar orthorhombic form, with Hf and Zr in alternate (001) planes", "formula": "HfZrO4", "space_group": "Pc", "defect": "C on a site of O next to Y on a site of Hf", "symbol": "C_O–Y_Hf(-1)", "charge": -1, "series": ["Core-level shifts of C in Hf₀.₅Zr₀.₅O₂ in hafnia's polar orthorhombic form, with Hf and Zr in alternate (001) planes", "Core-level shifts of Y in Hf₀.₅Zr₀.₅O₂ in hafnia's polar orthorhombic form, with Hf and Zr in alternate (001) planes", "Core-level shifts of the host's atoms around a guest on a site of O next to Y on a site of Hf in Hf₀.₅Zr₀.₅O₂ in hafnia's polar orthorhombic form, with Hf and Zr in alternate (001) planes"], "method": "Every value is calculated by DFT, and not measured, in the plane-wave PAW program VASP 6.6.1. The cell has 144 sites, on a lattice from r²SCAN in our DFT code, with one mean-value k-point, a cutoff of 410 eV and the PAW files C, Hf_sv_GW, O, Y_sv and Zr_sv. The start is the lowest state of this charge in an earlier search of many sites, shapes and spins, in r²SCAN and HSE06. Its relaxation is in the meta-GGA r²SCAN, as a closed shell. That state's bonds, charges and core levels are used to choose at most three atoms, within 5.5 Å of the defect. On that structure, r²SCAN, the screened hybrid HSE06 and the GGA PBEsol give each one's binding energy as the difference of two total energies (ΔSCF), without and with a whole core hole. Its electron leaves the cell, the valence electrons relax, and the atoms and the other core electrons are held. The hole has no spin, and there is no spin–orbit coupling. Such an energy holds a constant of the PAW file, so only its shift is given, from a reference in the same supercell. Our own code aligns each cell with the perfect one by its far atoms' core levels, and takes out the potential of a charged defect's images, as Kumagai and Oba's point charges (Phys. Rev. B 89, 195205) in the crystal's calculated static permittivity. Bader charges are from critic2, with the smooth valence density summed in the whole density's basins, so they can differ from all-electron ones. The warm-ups start from neutral atoms' density, which in a charged cell draws a harmless warning from VASP's mixer (BRMIX).", "definitions": "A positive shift is to a higher binding energy. It's that between two peaks of one sample, with one Fermi level, in the limit of few defects. A defect that moves the Fermi level also moves all the peaks together, which isn't counted. A charged defect's own potential is counted, with no screening by free carriers or by a nearby defect of the other sign. The initial-state part is from the Kohn–Sham core level in the ground state, and the screening part is the rest, which is negative where the electrons screen the hole better than at the reference. The final state is the one that an SCF with a closed shell reached, and there are no satellites, widths or intensities. Few atoms lie beside a dilute defect, so a shift doesn't show that its peak could be seen. A small v is a vacancy.", "lab_check": "This method missed its lab check, whose mark was a mean miss of 25%. On 36 shifts of a host's atom with one or two known bonds changed, r²SCAN's mean miss was 0.63 eV, or 56% of the measured shifts' mean size (59% in HSE06 and 52% in PBEsol). Of the 34 that were measured at 0.3 eV or more, it gave 33 the right sign and 1 almost no shift, but it gave the smaller shift of Si–H in silicon the wrong sign. All are lines of O, C, Si, Ge or As, so no metal's line was checked, and none was measured at a lone defect in a bulk crystal. They are of the same bond at a surface, at an interface or in a film, where its strain, screening and charge differ. Our shift was too large in 13 of the 14 where our defect was charged (mostly O–H), and too small in 15 of the 22 where it was neutral. On 6 shifts between two forms of a guest, mostly in heavily doped or implanted samples, r²SCAN's mean miss was 2.55 eV (89%), with every sign right. Most of that miss is from two shifts in SiO₂ between forms of opposite charge, which it made about 2.5 times too large.", "known_error": "In our tests in r²SCAN, a cell about twice as large moved 35 shifts at 16 charged defects by a mean 0.02 eV (1.5% of their mean size) and at most 0.08, and 12 shifts at 6 neutral ones by a mean 0.04 eV (6%) and at most 0.15, at a deep defect in silicon. A cutoff of 600 eV with harder PAW files for the light elements moved 20 shifts by a mean 0.01 eV (0.7%). Like atoms' core levels in the perfect cells differ by up to 0.04 eV, and mostly by under 0.01, so a shift of under 0.1 eV means little. Searching 61 defects again, with three times the random moves, found a lower state at 7 of their 183 stable charges (4%).", "notes": ["In our tests on a few gas molecules, this PAW file for Hf, with its frozen core, made Hf 4f shifts from the HfO₂ molecule's line about 0.3 eV (19%) larger than all-electron ΔSCF's in PySCF."], "lines": [{"line": "C 1s", "atom": "C1", "which": "the defect's own C", "neighbours_in_r²SCAN": "1 O at 1.58 Å, 1 Hf at 2.12 Å, 2 Zr at 2.12 to 2.32 Å and 1 Y at 2.45 Å", "Bader_charge_in_r²SCAN_e": -1.01, "against": "the line of C_O(-2) in the same crystal", "shift_eV": {"r²SCAN": 2.56, "HSE06": 2.62, "PBEsol": 2.44}, "agreement_between_methods": "The three methods agree on the sign. They span 0.18 eV, or 7% of their mean size.", "parts_in_r²SCAN_eV": {"initial_state": 2.28, "screening": 0.28}, "alignment_and_images_included_in_r²SCAN_eV": 0.1, "reference_sites_in_r²SCAN": [{"neighbours": "2 Hf at 2.09 to 2.15 Å, 2 Zr at 2.10 to 2.13 Å and 3 O at 2.63 to 2.64 Å", "Bader_charge_e": -1.77}]}, {"line": "Y 3d", "atom": "Y2", "which": "the defect's own Y", "neighbours_in_r²SCAN": "7 O at 2.22 to 2.98 Å and 1 C at 2.45 Å", "Bader_charge_in_r²SCAN_e": 2.21, "against": "the line of Y_Hf(-1) in the same crystal", "shift_eV": {"r²SCAN": 0.13, "HSE06": 0.15, "PBEsol": 0.09}, "agreement_between_methods": "The three methods don't settle the sign, as at least one is within 0.1 eV of zero. They span 0.06 eV, or 49% of their mean size.", "parts_in_r²SCAN_eV": {"initial_state": 0.37, "screening": -0.24}, "alignment_and_images_included_in_r²SCAN_eV": 0.02, "reference_sites_in_r²SCAN": [{"neighbours": "7 O at 2.16 to 2.35 Å", "Bader_charge_e": 2.24}]}, {"line": "Hf 4f", "atom": "Hf5", "which": "the Hf whose bonds the defect changes most, or one of several such, which is on or near a site of its own, 2.1 Å from the nearest part of the defect", "neighbours_in_r²SCAN": "6 O at 2.04 to 2.22 Å and 1 C at 2.12 Å", "Bader_charge_in_r²SCAN_e": 2.5, "against": "the line of Hf in the perfect crystal", "shift_eV": {"r²SCAN": -1.0, "HSE06": -1.03, "PBEsol": -0.92}, "agreement_between_methods": "The three methods agree on the sign. They span 0.11 eV, or 11% of their mean size.", "parts_in_r²SCAN_eV": {"initial_state": -0.76, "screening": -0.24}, "alignment_and_images_included_in_r²SCAN_eV": -0.16, "reference_sites_in_r²SCAN": [{"neighbours": "7 O at 2.04 to 2.25 Å", "Bader_charge_e": 2.66}]}], "structure_in_r²SCAN": {"shape": "One C lies 0.63 Å from a 4-fold site of O, with 1 O at 1.58 Å, 1 Hf at 2.12 Å, 2 Zr at 2.12 to 2.32 Å and 1 Y at 2.45 Å. One Y lies on a 7-fold site of Hf, with 7 O at 2.22 to 2.98 Å and 1 C at 2.45 Å. Those two atoms are 2.45 Å apart. The site of O that holds C is of kind 1 of 4, which has 2 Hf at 2.12 to 2.24 Å and 2 Zr at 2.15 to 2.26 Å in the perfect crystal.", "largest_force_eV_per_Å": 0.03, "triplet_above_the_closed_shell_at_this_structure_and_k_point_eV": 2.32, "nearest_and_most_shifted_atoms": {"columns": "atom, x, y and z (Å from the defect's middle), Bader charge (e), and initial-state shift (eV; C 1s, Hf 4f, O 1s, Y 3d and Zr 3d) from its own site in the perfect crystal, or for one of the defect's own atoms from its reference", "rows": ["C1 -0.724 -0.743 0.650 -1.01 +2.28", "Y2 0.724 0.743 -0.650 +2.21 +0.37", "O3 -1.282 -2.150 1.097 -1.19 +1.40", "Zr4 0.728 -1.612 1.923 +2.49 -1.03", "Hf5 -1.891 -1.513 -0.945 +2.50 -0.76", "O6 -0.100 2.581 -1.576 -1.33 -0.46", "O7 1.396 1.807 1.232 -1.33 -0.34", "O8 1.935 -0.630 -2.052 -1.36 -0.40", "Zr9 -2.144 0.729 1.745 +2.56 -0.51", "O10 2.204 -0.565 0.590 -1.34 -0.35", "O11 -0.820 -0.210 -2.125 -1.34 -0.17", "O12 2.569 1.891 -1.562 -1.33 -0.31", "O13 -0.712 -0.123 3.160 -1.33 -0.40", "O14 -3.316 -0.579 0.418 -1.33 -0.23", "O15 -1.202 2.371 0.932 -1.35 +0.01", "O16 -0.133 -2.631 -1.605 -1.32 -0.21", "Zr17 -2.150 -4.150 1.768 +2.66 +0.45"]}, "references": {"C_O(-2)": "One C lies on a 4-fold site of O, with 2 Hf at 2.09 to 2.15 Å, 2 Zr at 2.10 to 2.13 Å and 3 O at 2.63 to 2.64 Å. The site of O that holds C is of kind 1 of 4, which has 2 Hf at 2.12 to 2.24 Å and 2 Zr at 2.15 to 2.26 Å in the perfect crystal.", "Y_Hf(-1)": "One Y lies on a 7-fold site of Hf, with 7 O at 2.16 to 2.35 Å."}, "primitive_cell_Å": ["0.0000 5.0511 0.0000", "-0.0077 0.0000 5.0781", "5.2654 0.0000 -0.0080"], "supercell_matrix": [[-2, 1, -1], [1, -2, -1], [-1, -2, 1]], "nearest_image_Å": 12.5}, "run_times": ["r²SCAN relaxation in VASP, with core levels and a triplet's single point, 3 runs (144 atoms): 928 to 998 s each on 16 vCPUs (AMD EPYC).", "r²SCAN relaxation of the perfect cell in VASP, with core levels (144 atoms): 748 s on 16 vCPUs (AMD EPYC).", "r²SCAN single point in VASP, and its Bader charges in critic2, 4 runs (144 atoms): 177 to 341 s each on 16 vCPUs (AMD EPYC, Intel Xeon).", "r²SCAN single points without a core hole and with each, in VASP, from a semilocal warm-up, 5 runs (144 atoms): 438 to 1,231 s each on 16 vCPUs (AMD EPYC).", "HSE06 single point without a core hole, in VASP, from a semilocal warm-up, 4 runs (144 atoms): 1,276 to 1,637 s each on 16 vCPUs (AMD EPYC, Intel Xeon).", "HSE06 single point with a core hole, in VASP, from a semilocal warm-up, 10 runs (144 atoms): 953 to 2,104 s each on 16 vCPUs (AMD EPYC, Intel Xeon).", "PBEsol single points without a core hole and with each, in VASP, from a semilocal warm-up, 5 runs (144 atoms): 208 to 610 s each on 16 vCPUs (AMD EPYC, Intel Xeon).", "PBEsol single point without a core hole, in VASP, from a semilocal warm-up (144 atoms): 122 s on 16 vCPUs (AMD EPYC)."]}